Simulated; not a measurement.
{"formula": "Na2LiNi3O6", "space_group": "P-1", "property": "effective masses", "method": {"name": "r²SCAN+U without spin–orbit coupling or phonons, as the bare bands' conductivity masses, averaged over each edge's carriers at 300 K", "program": "The DFT code and BoltzTraP2 26.3.1", "known_error": "We have no test on magnets, whose masses depend strongly on the functional and the U."}, "notes": ["A carrier's mass is the harmonic mean over directions.", "The distance to the next band is the least at one k-point, among the states within 0.1 eV of the edge.", "The moments are held in their order, which a real crystal may have lost at 300 K. Another order, even of nearly the same energy, can halve or double a heavy mass.", "These masses can depend strongly on the U, and with the same U two codes differed by a quarter in one of our tests. Real carriers in such a crystal may hop as small polarons, which are left out.", "The remaining notes are on the crystal's structure and ground state.", "In our tests on oxides, the gap in r²SCAN with a U missed measured ones by 0.5 eV on average, and was about as often too wide as too narrow.", "r²SCAN+U can choose the wrong magnetic order, or give one to a crystal that really has none."], "caution": "Some of these results are doubtful; see the notes after them.", "structure": {"cell": {"a": 2.987, "b": 6.116, "c": 6.637, "alpha": 72.23, "beta": 77.99, "gamma": 86.25}, "sites": [["Na", "2i", 0.3336, 0.6688, 0.3314], ["Li", "1a", 0, 0, 0], ["Ni", "1c", 0, 0.5, 0], ["Ni", "2i", 0.3308, 0.1635, 0.3322], ["O", "2i", 0.1266, 0.6068, 0.6965], ["O", "2i", 0.2045, 0.0607, 0.6435], ["O", "2i", 0.4534, 0.2598, 0.0262]], "relaxed_in": "r²SCAN+U (U = 2.4 eV on Ni)", "starting_structure": "a calculated one from the Materials Project"}, "values": {"electron_mass_mₑ": 2.2, "electron_masses_by_direction_mₑ": {"at 3° from [1−11]": 1.1, "at 26° from [1−1−1]": 2.6, "at 19° from [110]": 12}, "electron_density_of_states_mass_mₑ": 5.0, "effective_density_of_conduction_states_at_300_K_per_cm3": 2.8e+20, "distance_to_the_next_conduction_band_of_its_spin_eV": 0.06, "hole_mass_mₑ": 2.7, "hole_masses_by_direction_mₑ": {"at 13° from a": 1.4, "at 7° from [01−1]": 3.7, "at 4° from [1−1−1]": 8.1}, "hole_density_of_states_mass_mₑ": 3.9, "effective_density_of_valence_states_at_300_K_per_cm3": 1.9e+20, "distance_to_the_next_valence_band_of_its_spin_eV": 0.09}, "ground_state": {"method": "r²SCAN+U", "program": "dft", "energy_above_hull_meV_per_atom": 20, "magnetic_order": "antiferromagnetic"}, "notes_on_the_results": {"notes": ["The gap of these bands, 0.67 eV, is well under HSE06's, 2.20, but HSE06 can overstate the gaps of such compounds, so either may be the nearer.", "The magnetic cell is twice as large as the crystal's primitive cell. That folds the bands, so the next band can be the same one, brought from another wavevector."]}, "run_times": {"this_property": ["r²SCAN+U single point with band energies, 6 runs (24 atoms, 200 k-points, spin-polarised): from 30 s (bands at 1 k-point) to 2.5 min (bands at 320 k-points) on 16 vCPUs (Intel Xeon), summing to 6.8 min.", "BoltzTraP2, band interpolation and Boltzmann transport (24 atoms, 12 bands, 669 irreducible k-points): 11 s on 4 vCPUs (AMD EPYC).", "Together these used 1.8 vCPU-hours."]}}